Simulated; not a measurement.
{"formula": "LiTbO2", "space_group": "Pnma", "property": "elastic stiffness", "method": {"name": "r²SCAN, from the stresses under strains of about 1% with the atoms relaxed, at 0 K", "program": "our DFT code", "known_error": "In our tests of r²SCAN on semiconductors and insulators without moments, the bulk modulus was typically 6% from the measured one (167 crystals), and the shear modulus 4%, mostly too high (57)."}, "notes": ["The constants are the independent ones, in Voigt's notation, with x along a and y in the plane of a and b.", "The first three moduli are a polycrystal's, as Hill's means of Reuss's and Voigt's bounds, and they give the sound speeds and the Debye temperature. The hydrostatic bulk modulus is a single crystal's, in the limit of zero pressure. The minimum conductivity is Cahill's estimate of what vibrations alone would carry in the same solid fully disordered, at high temperature, and isn't the crystal's.", "An elastically stable crystal can still have unstable vibrations.", "With 4f held in the core, any softening from those electrons' order or their response to a strain is left out. In our tests on 19 such crystals of trivalent lanthanides, eight of them elements, the bulk modulus was typically 4% from the measured one.", "The remaining notes are on the crystal's structure and ground state.", "Tb is calculated as trivalent, with its 4f electrons held in the core, so their moment and levels are left out. Its PAW file is pslibrary's, regenerated with an added f projector that was set by agreement with VASP.", "Tb's filled 4f level can really lie above the anions' bands, and narrow the gap greatly.", "The gap in r²SCAN is usually too narrow, unless a real 4f level lies inside it."], "caution": "The crystal's structure or ground state is in some doubt; see the notes after the results.", "structure": {"cell": {"a": 11.23, "b": 3.39, "c": 5.283}, "sites": [["Li", "4c", 0.0657, 0.25, 0.0961], ["Tb", "4c", 0.3596, 0.25, 0.0453], ["O", "4c", 0.0268, 0.25, 0.743], ["O", "4c", 0.2036, 0.25, 0.3029]], "relaxed_in": "r²SCAN", "starting_structure": "a calculated one from the Materials Project"}, "values": {"bulk_modulus_GPa": 127, "shear_modulus_GPa": 62.6, "young_modulus_GPa": 161, "poisson_ratio": 0.29, "elastically_stable": true, "elastic_constants_GPa": {"C11": 228, "C12": 74.1, "C13": 95.3, "C22": 240, "C23": 68.7, "C33": 201, "C44": 51.7, "C55": 76.5, "C66": 48.7}, "density_g_per_cm3": 6.53, "hydrostatic_bulk_modulus_GPa": 127, "bulk_modulus_bounds_GPa": [127, 127], "shear_modulus_bounds_GPa": [61.1, 64.0], "universal_anisotropy_index": 0.24, "bulk_over_shear_modulus": 2.03, "young_moduli_along_x_y_z_GPa": [175, 207, 154], "linear_compressibilities_along_x_y_z_per_TPa": [2.28, 2.6, 3.01], "longitudinal_sound_speed_km_per_s": 5.67, "transverse_sound_speed_km_per_s": 3.09, "mean_sound_speed_km_per_s": 3.45, "debye_temperature_K": 442, "minimum_lattice_thermal_conductivity_W_per_m_K": 1.2}, "ground_state": {"method": "r²SCAN", "program": "our DFT code", "energy_above_hull_meV_per_atom": 0, "magnetic_order_without_4f_moments": "none"}, "notes_on_the_results": {"notes": ["The remaining notes are on the crystal's structure and ground state.", "Only estimates put some other structures of this formula higher, so one may still be lower. They rest on stored DFT results in VASP's r²SCAN, shifted by a fit to the scale of our DFT code's r²SCAN. Only the shift depends on structures that a learned potential relaxed."]}, "run_times": {"this_property": ["Our DFT code, r²SCAN relaxation in a fixed cell for the elastic constants, 6 runs (16 atoms, 100 k-points): from 12 s (4 steps) to 51 s (5 steps) on 4 vCPUs, summing to 2.6 min.", "Our DFT code, r²SCAN relaxation in a fixed cell for the elastic constants (16 atoms, 100 k-points, 4 steps): 15 s on 16 vCPUs (Intel Xeon).", "Together these used 14 vCPU-minutes."]}}